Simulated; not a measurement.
{"formula": "TlBr3", "space_group": "C2/m", "property": "spin–orbit splittings at the band edges", "method": {"name": "r²SCAN with spin–orbit coupling", "program": "dft", "known_error": "In our tests on 11 semiconductors with no atom heavier than tellurium, r²SCAN's split-off energies were typically 5% under the measured ones (in Carrier and Wei, arXiv:cond-mat/0403409), while its gaps are usually too narrow, and its spin splittings have had only one test against measurement (Sakano et al., arXiv:1205.3005)."}, "notes": ["The bands, and so the gap, were made self-consistent with spin–orbit coupling, with no atom moved.", "The crystal has an inversion, which with time reversal keeps every level twofold, so no band's spins are split.", "Coordinates of k are in the reciprocal axes of the conventional cell.", "The remaining notes are on the crystal's structure and ground state.", "The gap of a halide in r²SCAN+rVV10 is typically 25 to 35% too narrow, by our tests."], "caution": "The crystal's structure or ground state is in some doubt; see the notes after the results.", "values": {"r²SCAN_gap_without_the_coupling_eV": 1.75, "r²SCAN_gap_with_the_coupling_eV": 1.7, "valence_top_at": "zone-boundary point k = (0, 0, 0.5)", "conduction_bottom_at": "Γ", "valence_spin_splitting_meV": 0, "valence_spin_splitting_coefficient_α_eV_Å": 0, "conduction_spin_splitting_meV": 0, "conduction_spin_splitting_coefficient_α_eV_Å": 0}, "structure": {"cell": {"a": 6.866, "b": 11.893, "c": 6.697, "beta": 109.42}, "sites": [["Tl", "4g", 0, 0.1665, 0], ["Br", "4i", 0.2384, 0, 0.2556], ["Br", "8j", 0.2475, 0.1707, 0.7484]], "relaxed_in": "r²SCAN+rVV10", "starting_structure": "a calculated one from the Alexandria database"}, "ground_state": {"method": "r²SCAN+rVV10", "program": "dft", "energy_above_hull_meV_per_atom": 0, "magnetic_order": "none"}, "notes_on_the_results": {"notes": ["Without the coupling, neither edge is a threefold level that lies clear of the other bands, so no split-off energy is given.", "The remaining notes are on the crystal's structure and ground state.", "Learned potentials relaxed some other structures of this formula and put them higher, and DFT didn't calculate them, so one may still be lower."]}, "run_times": {"this_property": ["r²SCAN single point, 2 runs (8 atoms): 8 s (36 k-points) and 8 s (180 k-points) on 4 vCPUs.", "r²SCAN single point with band energies, 2 runs (8 atoms, 36 k-points): 4 s (bands at 27 k-points) and 17 s (bands at 68 k-points) on 4 vCPUs.", "r²SCAN+SOC single point with band energies (8 atoms, 36 k-points, with a search for the band edges over many further k-points): 4 s on 16 vCPUs (AMD EPYC).", "Together these used 3.5 vCPU-minutes."]}}